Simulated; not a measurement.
{"formula": "BiGa2CrO6", "space_group": "C2/c", "property": "magnetic ground state among collinear orders", "method": {"name": "r²SCAN+U (U = 1 eV on Cr)", "program": "dft", "known_error": "On oxides and halides with a U in our tests, it told rightly whether a magnet has a net moment or is an antiferromagnet in 158 of 184, missed measured ordered moments by 0.3 μB on average, and gave an order to 10 of 11 that really have none. Its competing phases and elements may have used any of our builds. Put on one zero, their energies agreed within 0.13 meV per atom in nine of ten, but about one magnetic run in fifty ended in another state."}, "notes": ["The moments are spins alone, and a site's is that within a sphere whose radius is about 0.4 of its atom's shortest bond.", "The values with spin–orbit coupling rest on a further run, with no atom moved and the spins started along c. All the others leave it out.", "In our tests on oxides, the gap in r²SCAN with a U missed measured ones by 0.5 eV on average, and was about as often too wide as too narrow."], "caution": "Some of these results are doubtful; see the notes after them.", "structure": {"cell": {"a": 9.449, "b": 9.845, "c": 5.391, "beta": 96.79}, "sites": [["Bi", "4e", 0, 0.1133, 0.25], ["Ga", "8f", 0.1855, 0.4068, 0.3105], ["Cr", "4e", 0, 0.7082, 0.25], ["O", "8f", 0.102, 0.2788, 0.0914], ["O", "8f", 0.1254, 0.1439, 0.6371], ["O", "8f", 0.1405, 0.4311, 0.6374]], "relaxed_in": "r²SCAN+U (U = 1 eV on Cr)", "starting_structure": "a calculated one from the Alexandria database"}, "values": {"magnetic_order": "antiferromagnetic", "kind_of_order_is_decided_in_this_method": true, "net_moment_μB_per_formula_unit": 0.0, "site_moments_μB": {"Cr": [2.45, -2.45]}, "with_spin_orbit": {"sizes_of_spin_moments_μB": {"Cr": 2.44}}, "without_it_on_the_same_k_points": {"sizes_of_spin_moments_μB": {"Cr": 2.45}}, "list_of_orders": [{"order": "the ground state's order (spins opposed in all of the Cr–Cr pairs at 4.91 Å and all at 5.22 Å)", "energy_meV_per_magnetic_atom": -1.3}, {"order": "spins opposed in none of the Cr–Cr pairs at 4.91 Å and half at 5.22 Å", "energy_meV_per_magnetic_atom": -0.9}, {"order": "spins opposed in all of the Cr–Cr pairs at 4.91 Å and none at 5.22 Å", "energy_meV_per_magnetic_atom": -0.2}, {"order": "spins opposed in none of the Cr–Cr pairs at 4.91 Å and all at 5.22 Å", "energy_meV_per_magnetic_atom": -0.2}, {"order": "parallel spins", "energy_meV_per_magnetic_atom": 0}]}, "ground_state": {"method": "r²SCAN+U", "program": "dft", "energy_above_hull_meV_per_atom": 99}, "notes_on_the_results": {"notes": ["By their coarse meshes of k-points, the list's energies can be several meV off.", "Spins are opposed in all of the Cr–Cr pairs at 4.91 Å and in all at 5.22 Å. The spins form alternating (110) layers, 2.8 to 4.0 Å apart.", "This is the lowest state found from 11 collinear starts. The list's distances and energies, per Cr, are from rougher runs with fewer k-points, on the structure relaxed from parallel spins. With the full k-points, and relaxed only where that promised a gain, this state lies 1.3 meV per Cr below parallel spins. Relaxing this order promised next to no gain, so its structure is the one to which the parallel start relaxed. The list leaves out further states, from −0.1 up."]}}